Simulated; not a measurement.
{"property": "XPS core-level shifts at a defect", "host": "bixbyite Y₂O₃", "formula": "Y2O3", "space_group": "Ia-3", "defect": "Hf on a site of Y next to Zr on a site of Y", "symbol": "Hf_Y–Zr_Y(0)", "charge": 0, "series": ["Core-level shifts of Zr in bixbyite Y₂O₃", "Core-level shifts of the host's atoms around a guest on a site of Y next to Zr on a site of Y in bixbyite Y₂O₃"], "method": "Every value is calculated by DFT, and not measured, in the plane-wave PAW program VASP 6.6.1. The cell has 160 sites, on a lattice from r²SCAN in our DFT code, with one mean-value k-point, a cutoff of 410 eV and the PAW files Hf_sv_GW, O, Y_sv and Zr_sv. The start is the lowest state of this charge in an earlier search of many sites, shapes and spins, in r²SCAN and HSE06. Its relaxation is in the meta-GGA r²SCAN, as a closed shell. That state's bonds, charges and core levels are used to choose at most three atoms, within 5.5 Å of the defect. On that structure, r²SCAN, the screened hybrid HSE06 and the GGA PBEsol give each one's binding energy as the difference of two total energies (ΔSCF), without and with a whole core hole. Its electron leaves the cell, the valence electrons relax, and the atoms and the other core electrons are held. The hole has no spin, and there is no spin–orbit coupling. Such an energy holds a constant of the PAW file, so only its shift is given, from a reference in the same supercell. Our own code aligns each cell with the perfect one by its far atoms' core levels, and takes out the potential of a charged defect's images, as Kumagai and Oba's point charges (Phys. Rev. B 89, 195205) in the crystal's calculated static permittivity. Bader charges are from critic2, with the smooth valence density summed in the whole density's basins, so they can differ from all-electron ones. The warm-ups start from neutral atoms' density, which in a charged cell draws a harmless warning from VASP's mixer (BRMIX).", "definitions": "A positive shift is to a higher binding energy. It's that between two peaks of one sample, with one Fermi level, in the limit of few defects. A defect that moves the Fermi level also moves all the peaks together, which isn't counted. A charged defect's own potential is counted, with no screening by free carriers or by a nearby defect of the other sign. The initial-state part is from the Kohn–Sham core level in the ground state, and the screening part is the rest, which is negative where the electrons screen the hole better than at the reference. The final state is the one that an SCF with a closed shell reached, and there are no satellites, widths or intensities. Few atoms lie beside a dilute defect, so a shift doesn't show that its peak could be seen. A small v is a vacancy.", "lab_check": "This method missed its lab check, whose mark was a mean miss of 25%. On 36 shifts of a host's atom with one or two known bonds changed, r²SCAN's mean miss was 0.63 eV, or 56% of the measured shifts' mean size (59% in HSE06 and 52% in PBEsol). Of the 34 that were measured at 0.3 eV or more, it gave 33 the right sign and 1 almost no shift, but it gave the smaller shift of Si–H in silicon the wrong sign. All are lines of O, C, Si, Ge or As, so no metal's line was checked, and none was measured at a lone defect in a bulk crystal. They are of the same bond at a surface, at an interface or in a film, where its strain, screening and charge differ. Our shift was too large in 13 of the 14 where our defect was charged (mostly O–H), and too small in 15 of the 22 where it was neutral. On 6 shifts between two forms of a guest, mostly in heavily doped or implanted samples, r²SCAN's mean miss was 2.55 eV (89%), with every sign right. Most of that miss is from two shifts in SiO₂ between forms of opposite charge, which it made about 2.5 times too large.", "known_error": "In our tests in r²SCAN, a cell about twice as large moved 35 shifts at 16 charged defects by a mean 0.02 eV (1.5% of their mean size) and at most 0.08, and 12 shifts at 6 neutral ones by a mean 0.04 eV (6%) and at most 0.15, at a deep defect in silicon. A cutoff of 600 eV with harder PAW files for the light elements moved 20 shifts by a mean 0.01 eV (0.7%). Like atoms' core levels in the perfect cells differ by up to 0.04 eV, and mostly by under 0.01, so a shift of under 0.1 eV means little. Searching 61 defects again, with three times the random moves, found a lower state at 7 of their 183 stable charges (4%).", "notes": ["In our tests on a few gas molecules, this PAW file for Hf, with its frozen core, made Hf 4f shifts from the HfO₂ molecule's line about 0.3 eV (19%) larger than all-electron ΔSCF's in PySCF."], "lines": [{"line": "Hf 4f", "atom": "Hf1", "which": "the defect's own Hf", "neighbours_in_r²SCAN": "6 O at 2.02 to 2.21 Å", "Bader_charge_in_r²SCAN_e": 2.59, "against": "the line of Hf_Y(+1) in the same crystal", "no_value": {"r²SCAN": "With the core hole, the electrons didn't pass our tests of convergence."}}, {"line": "Zr 3d", "atom": "Zr2", "which": "the defect's own Zr", "neighbours_in_r²SCAN": "5 O at 2.09 to 2.36 Å", "Bader_charge_in_r²SCAN_e": 1.75, "against": "the line of Zr_Y(+1) in the same crystal", "shift_eV": {"r²SCAN": -1.95, "HSE06": -2.21, "PBEsol": -1.63}, "agreement_between_methods": "The three methods agree on the sign. They span 0.58 eV, or 30% of their mean size.", "parts_in_r²SCAN_eV": {"initial_state": -1.26, "screening": -0.69}, "alignment_and_images_included_in_r²SCAN_eV": -0.18, "reference_sites_in_r²SCAN": [{"neighbours": "6 O at 2.11 to 2.21 Å", "Bader_charge_e": 2.61}]}, {"line": "O 1s", "atom": "O3", "which": "the O whose bonds the defect changes most, or one of several such, which is on or near a site of its own, 2.0 Å from the nearest part of the defect", "neighbours_in_r²SCAN": "1 Hf at 2.02 Å and 2 Y at 2.24 to 2.31 Å", "Bader_charge_in_r²SCAN_e": -1.4, "against": "the line of O in the perfect crystal", "shift_eV": {"r²SCAN": -0.17, "HSE06": -0.17, "PBEsol": -0.18}, "agreement_between_methods": "The three methods agree on the sign. They span 0.01 eV, or 6% of their mean size.", "parts_in_r²SCAN_eV": {"initial_state": -0.01, "screening": -0.16}, "alignment_and_images_included_in_r²SCAN_eV": 0.1, "reference_sites_in_r²SCAN": [{"neighbours": "4 Y at 2.25 to 2.33 Å", "Bader_charge_e": -1.47}]}], "structure_in_r²SCAN": {"shape": "One Hf lies on a 6-fold site of Y, with 6 O at 2.02 to 2.21 Å. One Zr lies 0.45 Å from a 6-fold site of Y, with 5 O at 2.09 to 2.36 Å. Those two atoms are 4.48 Å apart. The site of Y that holds Hf is of kind 2 of 2, which has 6 O at 2.25 to 2.33 Å in the perfect crystal. The site of Y that holds Zr is of kind 2 of 2, which has 6 O at 2.25 to 2.33 Å in the perfect crystal.", "largest_force_eV_per_Å": 0.04, "triplet_above_the_closed_shell_at_this_structure_and_k_point_eV": 0.73, "nearest_and_most_shifted_atoms": {"columns": "atom, x, y and z (Å from the defect's middle), Bader charge (e), and initial-state shift (eV; Hf 4f, O 1s, Y 3d and Zr 3d) from its own site in the perfect crystal, or for one of the defect's own atoms from its reference", "rows": ["Hf1 -1.684 -1.473 0.061 +2.59 -0.39", "Zr2 1.684 1.473 -0.061 +1.75 -1.26", "O3 -0.220 -0.693 -1.095 -1.40 -0.01", "O4 2.278 0.003 1.295 -1.44 +0.24", "O5 0.324 2.299 1.300 -1.44 +0.28", "O6 -2.394 -2.779 -1.417 -1.43 +0.37", "O7 -0.142 -2.418 1.159 -1.44 +0.32", "O8 -2.345 -0.148 1.577 -1.44 +0.37", "O9 2.761 2.901 -1.203 -1.43 +0.16", "O10 -2.875 -0.050 -1.108 -1.45 +0.29", "O11 -2.880 -2.865 1.294 -1.45 +0.25", "O12 2.759 0.080 -1.418 -1.46 +0.30", "O13 0.017 2.407 -1.445 -1.46 +0.08", "Y14 4.025 1.585 -2.590 +2.20 +0.07", "Y15 -1.235 0.836 -2.499 +2.21 +0.21", "Y16 -3.947 -1.449 -2.578 +2.21 +0.15"]}, "references": {"Hf_Y(+1)": "One Hf lies on a 6-fold site of Y, with 6 O at 2.09 to 2.19 Å. The site of Y that holds Hf is of kind 2 of 2, which has 6 O at 2.25 to 2.33 Å in the perfect crystal.", "Zr_Y(+1)": "One Zr lies on a 6-fold site of Y, with 6 O at 2.11 to 2.21 Å. The site of Y that holds Zr is of kind 2 of 2, which has 6 O at 2.25 to 2.33 Å in the perfect crystal."}, "primitive_cell_Å": ["5.3045 5.3045 5.3045", "5.3045 -5.3045 -5.3045", "-5.3045 5.3045 -5.3045"], "supercell_matrix": [[-1, 1, 0], [0, -1, 1], [1, 2, 1]], "nearest_image_Å": 15}, "run_times": ["r²SCAN relaxation in VASP, with core levels and a triplet's single point, 3 runs (160 atoms): 1,080 to 2,427 s each on 16 vCPUs (AMD EPYC).", "r²SCAN relaxation of the perfect cell in VASP, with core levels and Bader charges (160 atoms): 566 s on 16 vCPUs (AMD EPYC).", "r²SCAN single point in VASP, and its Bader charges in critic2, 4 runs (160 atoms): 401 to 779 s each on 16 vCPUs (AMD EPYC, Intel Xeon).", "r²SCAN single points without a core hole and with each, in VASP, from a semilocal warm-up, 4 runs (160 atoms): 897 to 7,056 s each on 16 vCPUs (AMD EPYC, Intel Xeon).", "HSE06 single point without a core hole, in VASP, from a semilocal warm-up, 3 runs (160 atoms): 2,390 to 3,844 s each on 16 vCPUs (AMD EPYC, Intel Xeon).", "HSE06 single point with a core hole, in VASP, from a semilocal warm-up, 4 runs (160 atoms): 2,647 to 4,084 s each on 16 vCPUs (AMD EPYC, Intel Xeon).", "PBEsol single points without a core hole and with each, in VASP, from a semilocal warm-up, 3 runs (160 atoms): 494 to 2,267 s each on 16 vCPUs (AMD EPYC, Intel Xeon).", "PBEsol single point without a core hole, in VASP, from a semilocal warm-up (160 atoms): 256 s on 16 vCPUs (AMD EPYC)."]}